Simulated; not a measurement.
{"material": "amorphous SiO₂/largely crystalline HfO₂ with an oxide layer of 50% B and 50% P", "family": "dipole layers between amorphous silica and largely crystalline hafnia", "design": {"dopant": "P", "codopant": "B", "share": 50}, "added_cations_1e14_per_cm2": {"B": 3.63, "P": 3.63}, "method": "Learned potentials made this structure. NEP89 quenched the two films, and PET-MAD relaxed them, and then, with every mass set to 25 u, melted the middle of the stack at 5000 K, held it at 3200 K for 4.5 ps, cooled it to 1400 K in 9 ps and then to 100 K, and relaxed it. r²SCAN at 500 eV (PAW, Γ point, dipole correction) then relaxed it for up to 12 steps, towards 0.12 eV/Å. Atoms tagged 0 stayed where the potentials put them, and those tagged 2 moved as one body. The undoped stacks' and crystalline oxides' values were calculated beforehand in the DFT code, with the same PAW files. A threshold shift is the vacuum step of a blank, which is the same stack with a layer of HfO₂, less this stack's. In trials with P alone, no chain of bonds joined the silica to the hafnia in 3 of 16 cells. The shift of such a cell is that of two separate faces with the oxide between them, and not of a bonded gate stack.", "check_against_measurements": "This method missed its check: for six elements, differences between mean shifts were 0.32 V off, where 0.25 was allowed and predicting no change gives 0.44. That supports a large change's direction, and not its size. The other quantities are unchecked. No measured shift was compared for B. No measured shift was compared for P.", "limits": "There is no silicon channel, gate metal or fixed charge, and the layer was put at the interface by hand. The potentials have no explicit long-range electrostatics. PET-MAD's energies favour large dipoles more than r²SCAN's do, so it probably exaggerates differences between layers. The slab's free faces can set its gap. The melt's height is fixed by an assumed volume for each oxide, which the added thickness mostly repeats.", "note": "This is one small glass. Its step scatters from glass to glass by 0.6 to 1.2 V, depending on the layer, so only the mean of many is a prediction. A state's shares are as the DFT code divides it among the atoms, and another division would give other shares.", "zero_of_the_shifts": "The blank only adds HfO₂ to HfO₂, which should shift nothing, yet its vacuum step lies 0.26 ± 0.05 V from that of the stack with no layer, for an unknown cause. So the zero of these shifts is unsure by about that much, and those from the blank were mostly more negative than the measured ones.", "threshold_shift_of_all_cells_V": {"mean": -0.343, "standard_error": 0.113, "cells": 126, "mean_from_the_stack_with_no_layer": -0.078}, "r2SCAN": {"vacuum_step_hafnia_less_silica_eV": -1.678, "slab_gap_eV": 4.074, "highest_filled_state_shares": {"Si": 0.0, "O": 0.94, "Hf": 0.01, "P": 0.05, "B": 0.0}, "lowest_empty_state_shares": {"Si": 0.0, "O": 0.4, "Hf": 0.6, "P": 0.0, "B": 0.0}, "threshold_shift_V": 0.411, "largest_force_left_eV_per_angstrom": 0.118, "dopants": {"B": {"effective_coordination_number": 2.94, "oxygen_bond_angstrom": 1.372, "share_of_its_oxygens_on_Si": 0.25, "share_of_its_oxygens_on_Hf": 0.75}, "P": {"effective_coordination_number": 3.91, "oxygen_bond_angstrom": 1.534, "share_of_its_oxygens_on_Si": 0.2, "share_of_its_oxygens_on_Hf": 0.67}}, "Si_O_Si_bridges": 44, "oxygens_on_one_Si": 8, "O_O_bonds": 0}, "structure_from_the_learned_potentials": {"cell_angstrom": [10.5, 10.5, 29.0], "elements": "Si O Si O O O O O O Si O O Si O O O Si O O O Si O O O Si O O O O O Si O Si Si Si Si Si Si O O O O O Si Si O O O Si O O Si O Si Si O O Si O Si O O O O Si O O O O O Si O O O O Hf O O O O Hf O O Hf O Hf Hf O O O O O Hf O Hf O Hf O Hf Hf Hf O Hf O Hf O Hf O Hf O O Hf O O Hf O Hf O O O O O O Hf Hf Hf Hf O O O O Hf O O O O O O O O O Hf O O O P O O O P O O O P O B B O O O O P O B O O B O", "tags": "110101100111101110000000111110101111000111001001001010011001101110010001122221121222121211112112111212122211222112112211121112211222222211112212111111111111111111111111", "positions_angstrom": [[8.983, 4.559, 12.544], [2.126, 3.628, 14.783], [9.562, 9.841, 6.304], [0.78, 5.85, 9.768], [8.583, 8.67, 5.695], [10.04, 4.271, 11.346], [1.164, 2.3, 12.482], [3.155, 3.699, 7.859], [9.185, 4.072, 5.599], [3.689, 5.276, 11.317], [2.931, 10.416, 9.978], [6.263, 2.223, 12.426], [7.731, 8.177, 9.546], [2.905, 9.26, 7.591], [3.923, 8.053, 9.562], [6.12, 3.298, 9.938], [2.682, 9.018, 9.164], [1.441, 1.63, 7.294], [7.373, 2.01, 5.778], [2.531, 6.176, 7.308], [7.741, 3.559, 6.23], [5.068, 5.57, 7.588], [2.299, 7.861, 5.368], [6.284, 1.317, 8.05], [3.383, 10.474, 11.541], [1.305, 3.216, 9.625], [0.436, 7.485, 11.846], [4.774, 4.252, 11.91], [7.996, 10.341, 12.49], [8.574, 0.166, 7.32], [8.288, 9.584, 13.948], [7.752, 3.458, 7.885], [4.828, 7.947, 10.908], [7.094, 2.417, 9.008], [6.19, 3.572, 11.545], [8.528, 0.341, 11.01], [7.122, 0.737, 6.793], [2.515, 6.272, 5.691], [0.587, 4.054, 7.314], [4.452, 9.272, 11.789], [4.128, 1.298, 12.038], [3.66, 5.375, 9.715], [2.121, 0.061, 5.39], [1.067, 1.28, 5.725], [10.266, 7.244, 13.308], [4.037, 5.784, 5.214], [10.129, 0.573, 5.391], [1.211, 8.411, 9.537], [3.575, 5.255, 8.143], [0.416, 9.106, 6.815], [7.481, 4.459, 11.936], [7.108, 8.424, 6.394], [9.176, 6.069, 13.122], [5.492, 5.781, 6.028], [1.964, 9.177, 6.265], [8.136, 9.684, 9.967], [6.404, 7.789, 10.457], [1.657, 3.068, 8.03], [7.347, 8.009, 7.954], [0.964, 4.468, 10.63], [9.131, 7.372, 9.847], [6.373, 9.893, 6.235], [4.246, 6.724, 11.797], [2.182, 4.8, 11.695], [0.234, 7.3, 10.234], [0.985, 2.749, 5.016], [1.237, 5.369, 5.143], [8.059, 1.676, 10.156], [6.233, 7.219, 5.762], [6.572, 4.59, 5.702], [0.334, 4.105, 5.713], [9.614, 8.632, 13.799], [7.446, 6.997, 20.185], [2.28, 8.225, 22.163], [0.518, 3.292, 23.978], [4.029, 7.112, 22.45], [5.775, 5.705, 21.964], [2.244, 4.678, 19.808], [6.922, 2.89, 16.231], [7.534, 0.485, 23.915], [0.358, 2.622, 14.543], [4.025, 3.296, 23.977], [0.524, 0.483, 23.921], [4.023, 1.861, 22.452], [9.319, 2.23, 18.308], [0.529, 7.109, 22.457], [5.765, 0.938, 19.447], [7.521, 3.295, 23.974], [5.165, 1.175, 14.205], [9.305, 3.502, 13.706], [0.612, 1.717, 20.393], [1.013, 1.375, 16.045], [9.272, 4.444, 23.552], [2.596, 3.965, 17.216], [5.683, 5.624, 19.684], [2.268, 0.448, 21.967], [9.404, 0.837, 19.828], [5.012, 5.703, 17.824], [6.398, 4.87, 16.729], [2.271, 4.444, 23.552], [2.074, 0.142, 19.969], [5.773, 2.976, 22.157], [9.241, 5.925, 19.564], [4.022, 5.736, 23.918], [0.519, 1.858, 22.45], [4.036, 8.544, 23.978], [5.129, 1.713, 16.108], [0.492, 6.86, 20.236], [5.774, 4.446, 23.546], [7.529, 8.544, 23.976], [5.78, 8.228, 22.155], [7.565, 8.602, 18.504], [2.63, 8.88, 19.414], [9.272, 5.704, 21.971], [0.958, 8.139, 18.613], [4.817, 2.31, 18.042], [9.282, 9.697, 23.547], [9.283, 8.226, 22.163], [4.523, 3.853, 15.661], [4.844, 3.931, 19.984], [0.213, 9.75, 19.757], [0.534, 8.541, 23.984], [7.484, 1.58, 20.264], [3.282, 3.158, 19.004], [8.211, 1.329, 16.717], [7.525, 1.86, 22.446], [5.782, 9.694, 23.547], [7.391, 5.045, 18.516], [6.891, 6.276, 15.444], [5.777, 0.452, 21.964], [7.52, 5.737, 23.924], [7.529, 7.111, 22.451], [4.026, 0.485, 23.92], [2.27, 2.972, 22.166], [9.278, 0.451, 21.96], [2.266, 5.7, 21.968], [6.919, 8.204, 16.756], [6.077, 9.53, 19.444], [3.789, 6.472, 20.398], [10.036, 4.507, 18.398], [0.523, 5.733, 23.928], [2.281, 9.694, 23.552], [9.728, 3.206, 16.302], [9.272, 2.979, 22.158], [3.861, 1.416, 20.264], [3.034, 4.305, 15.805], [2.708, 8.304, 15.094], [2.992, 5.832, 15.473], [8.372, 0.201, 15.136], [1.966, 7.119, 15.496], [1.891, 10.37, 12.289], [3.384, 0.596, 16.297], [8.619, 10.296, 18.221], [0.686, 0.859, 12.403], [1.354, 9.758, 17.249], [6.982, 7.648, 15.494], [2.729, 5.61, 20.593], [6.399, 0.632, 17.291], [7.16, 8.467, 14.392], [10.488, 0.698, 13.748], [9.354, 7.517, 18.381], [1.979, 0.586, 16.888], [2.142, 1.366, 18.28], [9.772, 3.402, 17.665], [0.838, 6.697, 14.452], [1.357, 7.04, 16.912], [5.182, 1.535, 12.915], [10.185, 0.535, 11.232]]}, "structure_after_r2SCAN": {"cell_angstrom": [10.5, 10.5, 29.0], "elements": "Si O Si O O O O O O Si O O Si O O O Si O O O Si O O O Si O O O O O Si O Si Si Si Si Si Si O O O O O Si Si O O O Si O O Si O Si Si O O Si O Si O O O O Si O O O O O Si O O O O Hf O O O O Hf O O Hf O Hf Hf O O O O O Hf O Hf O Hf O Hf Hf Hf O Hf O Hf O Hf O Hf O O Hf O O Hf O Hf O O O O O O Hf Hf Hf Hf O O O O Hf O O O O O O O O O Hf O O O P O O O P O O O P O B B O O O O P O B O O B O", "tags": "110101100111101110000000111110101111000111001001001010011001101110010001122221121222121211112112111212122211222112112211121112211222222211112212111111111111111111111111", "positions_angstrom": [[8.772, 4.648, 12.305], [1.66, 3.746, 14.536], [9.562, 9.841, 6.304], [0.732, 5.909, 9.673], [8.583, 8.67, 5.695], [9.917, 4.379, 11.195], [0.935, 2.367, 12.321], [3.155, 3.699, 7.859], [9.185, 4.072, 5.599], [3.585, 5.35, 11.305], [2.876, 10.459, 9.904], [6.197, 2.342, 12.378], [7.67, 8.209, 9.534], [2.905, 9.26, 7.591], [3.857, 8.071, 9.582], [5.954, 3.278, 9.842], [2.635, 9.035, 9.148], [1.441, 1.63, 7.294], [7.373, 2.01, 5.778], [2.531, 6.176, 7.308], [7.741, 3.559, 6.23], [5.068, 5.57, 7.588], [2.299, 7.861, 5.368], [6.284, 1.317, 8.05], [3.324, 10.547, 11.457], [1.279, 3.256, 9.613], [0.34, 7.538, 11.772], [4.629, 4.273, 11.873], [7.829, 10.427, 12.315], [8.574, 0.166, 7.32], [8.035, 9.627, 13.74], [7.752, 3.458, 7.885], [4.77, 7.998, 10.92], [7.03, 2.454, 8.976], [6.038, 3.64, 11.425], [8.458, 0.388, 10.883], [7.122, 0.737, 6.793], [2.515, 6.272, 5.691], [0.587, 4.054, 7.314], [4.372, 9.341, 11.767], [4.1, 1.397, 11.825], [3.617, 5.426, 9.707], [2.121, 0.061, 5.39], [1.067, 1.28, 5.725], [10.044, 7.304, 13.16], [4.037, 5.784, 5.214], [10.129, 0.573, 5.391], [1.149, 8.465, 9.492], [3.575, 5.255, 8.143], [0.416, 9.106, 6.815], [7.299, 4.617, 11.645], [7.108, 8.424, 6.394], [8.968, 6.124, 12.952], [5.492, 5.781, 6.028], [1.964, 9.177, 6.265], [8.064, 9.741, 9.842], [6.347, 7.856, 10.461], [1.657, 3.068, 8.03], [7.347, 8.009, 7.954], [0.884, 4.537, 10.556], [9.064, 7.408, 9.836], [6.373, 9.893, 6.235], [4.188, 6.772, 11.81], [2.061, 4.908, 11.656], [0.172, 7.345, 10.161], [0.985, 2.749, 5.016], [1.237, 5.369, 5.143], [8.009, 1.76, 10.117], [6.233, 7.219, 5.762], [6.572, 4.59, 5.702], [0.334, 4.105, 5.713], [9.36, 8.678, 13.637], [6.952, 7.132, 19.826], [1.769, 8.354, 21.822], [0.006, 3.42, 23.637], [3.518, 7.24, 22.109], [5.263, 5.833, 21.623], [1.758, 4.766, 19.495], [6.446, 2.965, 15.95], [7.022, 0.613, 23.574], [-0.047, 2.679, 14.325], [3.514, 3.424, 23.636], [0.012, 0.611, 23.58], [3.511, 1.989, 22.111], [8.826, 2.38, 17.986], [0.018, 7.237, 22.116], [5.283, 1.014, 19.159], [7.01, 3.423, 23.633], [5.033, 1.102, 14.003], [8.936, 3.49, 13.4], [0.132, 1.856, 20.047], [0.346, 1.522, 15.965], [8.76, 4.573, 23.21], [2.168, 4.037, 16.94], [5.186, 5.766, 19.305], [1.756, 0.576, 21.626], [8.924, 0.982, 19.492], [4.552, 5.795, 17.446], [5.961, 4.946, 16.386], [1.76, 4.572, 23.211], [1.585, 0.239, 19.655], [5.262, 3.104, 21.816], [8.744, 6.061, 19.236], [3.51, 5.864, 23.577], [0.008, 1.986, 22.108], [3.524, 8.672, 23.637], [4.665, 1.746, 15.824], [-0.003, 6.991, 19.917], [5.263, 4.574, 23.205], [7.017, 8.673, 23.635], [5.268, 8.356, 21.814], [7.09, 8.724, 18.14], [2.149, 8.984, 19.109], [8.761, 5.833, 21.63], [0.496, 8.245, 18.297], [4.34, 2.332, 17.763], [8.771, 9.825, 23.206], [8.771, 8.354, 21.822], [4.078, 3.85, 15.355], [4.376, 4.065, 19.617], [-0.263, 9.887, 19.396], [0.022, 8.669, 23.643], [6.994, 1.699, 19.934], [2.811, 3.238, 18.723], [7.756, 1.435, 16.418], [7.013, 1.989, 22.104], [5.27, 9.822, 23.206], [6.917, 5.155, 18.177], [6.482, 6.329, 15.084], [5.265, 0.58, 21.623], [7.009, 5.865, 23.582], [7.018, 7.24, 22.11], [3.514, 0.613, 23.579], [1.759, 3.101, 21.825], [8.766, 0.579, 21.619], [1.754, 5.828, 21.627], [6.464, 8.255, 16.407], [5.594, 9.612, 19.109], [3.286, 6.581, 20.052], [9.56, 4.642, 18.115], [0.012, 5.862, 23.587], [1.769, 9.822, 23.211], [9.241, 3.418, 15.991], [8.76, 3.107, 21.817], [3.369, 1.535, 19.976], [2.622, 4.365, 15.537], [2.48, 8.358, 14.896], [2.699, 5.887, 15.232], [8.089, 0.248, 14.916], [1.718, 7.192, 15.309], [1.84, 10.488, 12.213], [2.771, 0.842, 15.81], [8.153, 10.414, 17.916], [0.576, 0.896, 12.278], [0.922, 9.816, 16.867], [6.598, 7.697, 15.152], [2.225, 5.726, 20.256], [5.947, 0.682, 16.973], [6.868, 8.52, 14.074], [10.347, 0.696, 13.599], [8.885, 7.641, 18.034], [1.455, 0.694, 16.57], [1.749, 1.394, 17.969], [9.281, 3.561, 17.351], [0.556, 6.763, 14.332], [1.116, 7.098, 16.724], [5.117, 1.585, 12.751], [10.117, 0.489, 11.1]]}, "run_times": ["melt and quench of 2 cells with the learned potential PET-MAD, 64 runs (168 atoms): 2,124 to 6,098 s each on 4 vCPUs (AMD EPYC, Intel Xeon).", "r²SCAN relaxation, 128 runs (168 atoms): 118 to 1,279 s each on 16 vCPUs (AMD EPYC, Intel Xeon).", "HSE06 single point, 4 runs (168 atoms): 417 to 1,063 s each on 16 vCPUs (AMD EPYC, Intel Xeon)."]}